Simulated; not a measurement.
{"formula": "AgCuZnSnTe4", "space_group": "I-4", "property": "point defect", "of": {"defect": "Sb on Sn's site"}, "method": {"name": "HSE06 supercell at one k-point, with the atoms held where r²SCAN+rVV10 left them after a search in PBEsol, and corrected for its size", "program": "VASP 6.6.1, with our DFT code for the band gap and the permittivities, our DFT code for the step to the valence-band top, and pydefect 0.10.1 for the correction", "known_error": "Twenty donors' levels were 0.13 eV from measured ones on average, but the eight deeper than 0.1 eV were 0.3 off and the worst 1.2; those tests had no host whose gap r²SCAN closes. Any check of this hybrid's levels against measurement, here or in the notes, used r²SCAN's step from the supercell's highest filled level to the valence-band top. None was repeated with the hybrid's own step, which is used here. That step is calculated in our DFT code, and is taken to be the same in VASP."}, "notes": ["Charges from +1 to −1 were calculated, in a supercell of 48 atoms whose images lie 11.6 Å apart. There, at one mean-value k-point, away from Γ, VASP relaxed eleven defect structures with PBEsol, and then, with r²SCAN+rVV10, the best at each charge that the defect held. A relaxation stops, often at its first step in the second functional, once it is predicted to gain under 4 meV more in the first or 8 meV in the second, and that gain is counted. One that runs out of steps may have up to 50 meV left. The size correction (after Kumagai and Oba) uses a static permittivity of 10.8 to 11.4 by axis, from our DFT code's perturbation theory with r²SCAN. That functional gives this crystal next to no gap, so the permittivity is a rough one, from a coarse k-mesh that avoids the points of high symmetry, and with the response to a field in HSE06.", "Only the nearest neighbours are listed, so longer bonds may be left out.", "The remaining notes are on the crystal's structure and ground state.", "r²SCAN+rVV10 puts Cu's and Ag's filled d levels too high, so such a compound's gap is typically 0.6 to 1.1 eV too narrow, and can close."], "caution": "Some of these results are doubtful; see the notes after them.", "values": {"host_band_gap_eV": 0.44, "stable_charges": [1, 0], "transition_levels": [{"charges": "+1/0", "above_valence_band_eV": 0.14, "below_conduction_band_eV": 0.3}]}, "structure": {"cell": {"a": 6.198, "c": 12.423}, "sites": [["Ag", "2a", 0, 0, 0], ["Cu", "2b", 0, 0, 0.5], ["Zn", "2c", 0, 0.5, 0.25], ["Sn", "2d", 0, 0.5, 0.75], ["Te", "8g", 0.2263, 0.2468, 0.3807]], "relaxed_in": "r²SCAN+rVV10", "starting_structure": "a calculated one from the Open Quantum Materials Database"}, "ground_state": {"method": "r²SCAN+rVV10", "program": "our DFT code", "energy_above_hull_meV_per_atom": 26, "magnetic_order": "none"}, "notes_on_the_results": {"notes": ["VASP then ran HSE06 on three of the defect's structures and on the perfect cell, with the atoms held. Those are the states that were stable in r²SCAN or might become so, and the hybrid hasn't tested any other charge. The valence-band top is the perfect cell's highest level, moved by HSE06's own step from its k-point to the true top, and the gap of 0.4 eV is HSE06's by our DFT code. Spin–orbit coupling is left out, and may narrow that gap by up to a few tenths of an eV. The step from the perfect cell's highest filled level to the valence-band top is 0.40 eV, by two HSE06 runs in our DFT code on r²SCAN+rVV10's structures: the perfect supercell at its one k-point, and the crystal's own cell on a k-mesh. Having only one k-point shifts that level, usually downwards through the exact exchange, and counting the step from it cancels that error.", "As the Fermi level rises through the gap, the defect's charge goes from +1 to 0. (+1/0) lies 0.14 eV above the valence-band top and 0.30 eV below the conduction-band bottom. No negative state was found to be stable in the gap (though the crossing (0/−1) lies only 0.16 eV inside the conduction band).", "Counting from the valence-band top, the study from r²SCAN+rVV10's energies, in the same gap, has (+1/0) at 0.14 eV.", "At a charge of +1, it has 4 Te at 2.83 Å, where Sn had 4 Te at 2.80 Å. At a charge of 0, with one unpaired electron and 66% of the atoms' spin on four Te, it has 4 Te at 2.88 Å, where Sn had 4 Te at 2.80 Å.", "Not every starting structure settled in the search for a distortion that traps an electron at a charge of +1, so a lower state at a charge of 0 may have been missed."]}, "run_times": {"this_property": ["Our DFT code, r²SCAN single point, 2 runs (8 atoms): 9 s (36 k-points) and 49 s (432 k-points) on 4 vCPUs (Intel Xeon).", "Our DFT code, r²SCAN single point with band energies, 3 runs (8 atoms): from 30 s (75 k-points, bands at 4 k-points) to 54 s (200 k-points, bands at 143 k-points) on 4 vCPUs, summing to 1.9 min.", "Our DFT code, r²SCAN single point with band energies (8 atoms, 200 k-points, bands at 476 k-points): 4 s on one H100 GPU.", "Our DFT code, HSE06 single point with band energies, 2 runs (8 atoms, 75 k-points): 65 s (bands at 3 k-points) and 1.9 min (bands at 2 k-points) on 16 vCPUs (AMD EPYC).", "Our DFT code, HSE06 single point (8 atoms, 75 k-points): 60 s on 16 vCPUs (Intel Xeon 6975P-C).", "Our DFT code, r²SCAN DFPT permittivity and Born charges with their ground state, stopped by an error (8 atoms, 32 k-points): 14 s on 16 vCPUs (AMD EPYC).", "Our DFT code, HSE06 DFPT permittivity and Born charges with their ground state (8 atoms, 32 k-points): 26 min on 16 vCPUs (Intel Xeon 6975P-C).", "Our DFT code, r²SCAN DFPT Γ-point phonons with their ground state (8 atoms, 32 k-points): 63 min on 4 vCPUs (Intel Xeon 6975P-C).", "pydefect, finite-size charge corrections, 12 runs: 2 to 3 s each on 4 vCPUs, summing to 26 s.", "Our DFT code, HSE06 single point of the perfect supercell for the step to the valence-band top (48 atoms, 1 k-point): 42 s on 16 vCPUs (Intel Xeon).", "Our DFT code, HSE06 single point with band edges for the step to the valence-band top (8 atoms, 100 k-points): 57 s on 16 vCPUs (Intel Xeon).", "Its runs, timed or not, include those on the perfect crystal, and the semilocal search for the defect's structures."]}}